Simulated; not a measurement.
{"formula": "Ag6ReF12", "space_group": "R-3", "property": "electric field gradients and quadrupole couplings", "method": {"name": "r²SCAN", "program": "dft", "known_error": "In our tests on 74 crystals, none a known magnet or with a U, 83 quadrupole couplings lay typically 10% from the measured ones, but small ones can be far off, and in four salts with nearly degenerate d orbitals Fe's Mössbauer splittings were mostly 1.6 to 3 times too large."}, "notes": ["The gradients are for atoms at rest. Vzz is the tensor's principal value of largest size. A coupling is the size of eQVzz/h, for the isotope's tabulated quadrupole moment Q (Stone, IAEA, INDC(NDS)-0833, 2021). A site's number counts its element's sites in the structure's order. The gradients are calculated with harder PAW data than usual, which can change the gradients at elements other than Re by about a tenth.", "Spin–orbit coupling is left out, which can move the gradients at and beside Re. In our tests it moved some heavy elements' by next to nothing, and Bi's in Bi₂Se₃ by over half.", "The gradients are those of the magnetic state, whose order, uneven filling of the orbitals or slight distortion can give a site a gradient or an asymmetry that the structure's symmetry forbids. Where it makes a site's atoms differ, the largest is given. An NQR line leaves out the hyperfine field of that order, which would split it.", "The remaining notes are on the crystal's structure and ground state.", "Without a U, r²SCAN can turn an insulating oxide or halide with moments into a metal.", "The magnetic orders were compared without spin–orbit coupling, which is strong on Re, and can change which is lowest.", "r²SCAN can give a metal moments that are too large, or that the real one lacks, and can choose the wrong order."], "caution": "Some of these results are doubtful; see the notes after them.", "values": {"sites": {"Ag": {"Vzz_1e21_V_per_m2": 4.51, "asymmetry": 0.95}, "Re": {"Vzz_1e21_V_per_m2": -2.13, "asymmetry": 0.0, "Vzz_axis": "along c", "isotope": "187Re", "quadrupole_coupling_size_MHz": 100, "highest_NQR_line_MHz": 30.0}, "F1": {"Vzz_1e21_V_per_m2": 6.07, "asymmetry": 0.48}, "F2": {"Vzz_1e21_V_per_m2": 9.29, "asymmetry": 0.16}}}, "structure": {"cell": {"a": 10.165, "c": 9.823}, "sites": [["Ag", "18f", 0.0323, 0.2462, 0.6427], ["Re", "3a", 0, 0, 0], ["F", "18f", 0.0147, 0.2255, 0.3924], ["F", "18f", 0.057, 0.1784, 0.8933]], "relaxed_in": "r²SCAN", "starting_structure": "a calculated one from the Alexandria database"}, "ground_state": {"method": "r²SCAN", "program": "dft", "energy_above_hull_meV_per_atom": 71, "magnetic_order": "ferromagnetic"}, "notes_on_the_results": {"notes": ["By Löwdin's projections, Re's d orbitals hold 4.52 electrons, and dxy + dx²−y² − (dxz + dyz)/2 − dz² is −0.16, with z along the axis of Vzz. These counts move charge from anions to cations, so they compare only between sites with like neighbours, and to about 0.03 electron. A positive imbalance makes Vzz more positive, but uneven p orbitals, which aren't counted, often outweigh it.", "At Ag, F1 and F2, a coarser mesh of k-points may change the gradient by up to a quarter, or by 0.04 × 10²¹ V/m² where it is small.", "Where the asymmetry is near 1, Vzz's sign and axis say little.", "The remaining notes are on the crystal's structure and ground state.", "The Re ions lie on a symmetry axis and, by a rough count from the net moment, may have their d level partly filled. Uniform strains that split it led to no clearly lower state, but no run started from a Jahn–Teller distortion that alternates from ion to ion. So r²SCAN could have missed a gap that needs such a distortion, or an order of the orbitals or charges.", "The ground state's Fermi level lies about 0.2 eV below a gap of about 1.6 eV, with 2 holes between them for every 19 atoms."]}, "run_times": {"this_property": ["r²SCAN single point with electric field gradients, 2 runs (19 atoms, spin-polarised, 800 eV cutoff): 3.3 min (320 k-points) and 7.1 min (800 k-points) on 16 vCPUs (Intel Xeon).", "r²SCAN single point (19 atoms, 8×8×8 k-mesh, spin-polarised): 1.7 min on 16 vCPUs (Intel Xeon).", "Together these used 3.2 vCPU-hours."]}}